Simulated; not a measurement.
{"formula": "Ba2Cu4BiSb3", "space_group": "P-4m2", "property": "optical response and colour of a metal", "method": {"name": "r²SCAN", "program": "dft", "known_error": "In our tests on 21 metals, its reflectance near 633 nm missed the measured one by 4 percentage points in the median, but by 19 to 28 in copper, TiN and AuAl₂, and in an earlier test by 38 in VN."}, "notes": ["The spectrum is that of independent particles, without local fields or spin–orbit coupling. The free electrons' damping isn't calculated, but taken as 0.1 eV. The transitions between bands are smeared by 0.1 eV, and their lifetimes, which would smooth peaks and dips, are left out.", "A reflectance is a flat surface's at normal incidence, and the colour is that of its mirror reflection in daylight. They and ε are means over polarisations. The film is free-standing and has that mean ε, and the sunlight is AM1.5G. The sphere is far smaller than the wavelength, and a value for a range is a mean over photon energy. The dip is the lowest clear local minimum from 390 to 750 nm, and its place is only rough.", "r²SCAN puts the filled d bands of Cu too high, so any transitions from them begin too low, in a true metal by some tenths of an eV.", "The lowest plasmon is taken as the first energy at which ε₁ rises through zero with an ε₂ under 2, or under 5 if that zero is sharp. The strongest peak of energy loss can lie far higher. Over 8 eV ε₁ often grazes zero, so the plasmon can be many eV wide, and another zero could have counted. Its energy hasn't been tested against measurement."], "structure": {"cell": {"a": 4.722, "c": 10.813}, "sites": [["Ba", "2g", 0, 0.5, 0.2348], ["Cu", "1a", 0, 0, 0], ["Cu", "1b", 0.5, 0.5, 0], ["Cu", "2g", 0, 0.5, 0.6334], ["Bi", "1c", 0.5, 0.5, 0.5], ["Sb", "1d", 0, 0, 0.5], ["Sb", "2g", 0, 0.5, 0.8763]], "relaxed_in": "r²SCAN", "starting_structure": "a calculated one from the Alexandria database"}, "values": {"unscreened_plasma_energy_of_free_electrons_eV": 4.46, "least_unscreened_plasma_energy_over_polarisations_eV": 2.24, "polarisation_of_plasmon_and_onset": "across c", "lowest_plasmon_eV": 11.96, "interband_onset_eV": null, "reflectance_percent": {"450 nm": 49, "550 nm": 42, "633 nm": 36, "650 nm": 35}, "permittivity_at_633_nm": {"ε1": 9.8, "ε2": 8.5}, "dip_in_reflectance": {"wavelength_nm": 690, "reflectance_percent": 33}, "interband_ε2": {"0.5 eV": 35, "0.75 eV": 20, "1 eV": 11, "1.25 eV": 6.1, "1.5 eV": 4.8, "2 eV": 9.1, "3 eV": 14, "5 eV": 6.9}, "colour_CIELAB": {"L*": 71, "a*": -3, "b*": -7, "C*": 8}, "sunlight_absorbed_by_an_opaque_piece_percent": 49, "daylight_through_a_10_nm_film_percent": 32, "width_of_hyperbolic_range_eV": 0.27, "absorption_of_a_small_sphere_in_water_um2_per_um3": {"400 to 700 nm": 13, "700 to 1350 nm": 10}, "mean_interband_ε2_from_800_to_2500_nm": 13}, "ground_state": {"method": "r²SCAN", "program": "dft", "energy_above_hull_meV_per_atom": 17, "magnetic_order": "none"}, "notes_on_the_results": {"notes": ["The free electrons' plasma energy is 4.46 eV (5.2 across c and 2.2 along c). The plasmon is given for light polarised across c, where the crystal conducts best. That polarisation's ε₁ first rises through zero at 1.70 eV, but with an ε₂ of 6.8 that is too damped to count as a plasmon. The lowest zero that is sharp, or has little loss, is the plasmon at 11.96 eV.", "Up to 8 eV, the mean ε₂ of the transitions between bands has a local peak of 17 at 2.6 eV. For light polarised across c, the ε₂ of the transitions between bands is already over 1 at 0.3 eV, the lowest energy that is looked at, so no onset is given. A clear window, in which it stays under 1 just above the plasmon, is looked for only where the plasmon lies under 5 eV.", "At 633 nm, depending on the polarisation, it reflects 33% across c and 43% along c, a contrast of 9 points by the unrounded values.", "Between 0.5 and 5 eV, a small sphere of it in water absorbs with its most prominent peak at 1.58 eV, where its cross-section for each volume is 17 μm² per μm³ and ε is −2.7 + 6.8i for the polarisation that absorbs most. By 5 eV that cross-section has risen further, to 70. The sphere's plasmon needs ε₁ near −3.5 and a small ε₂.", "From 1.15 eV to 1.42 eV the crystal is hyperbolic: ε₁ is negative for one polarisation and positive for another, and in both larger in size than ε₂. The loss matters least at 1.23 eV, where ε is −15 + 9.5i across c and 5.3 + 3.3i along c. Its lower end is set by the positive ε₁, and just beyond it ε is 3.5 + 3.6i along c. Its upper end is set by the negative ε₁, and just beyond it ε is −7.0 + 7.1i across c."]}, "run_times": {"this_property": ["r²SCAN single point with independent-particle optics (10 atoms, 256 k-points, 128-point k-mesh for the optics, 158 bands, k·p interpolation between the k-points): 2.2 min on 4 vCPUs (AMD EPYC)."]}}